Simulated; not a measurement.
{"material": "amorphous SiO₂/largely crystalline HfO₂ with an oxide layer of 50% Ca and 50% U", "family": "dipole layers between amorphous silica and largely crystalline hafnia", "design": {"dopant": "U", "codopant": "Ca", "share": 50}, "added_cations_1e14_per_cm2": {"Ca": 3.63, "U": 3.63}, "method": "Learned potentials made this structure. NEP89 quenched the two films, and PET-MAD relaxed them, and then, with every mass set to 25 u, melted the middle of the stack at 5000 K, held it at 3200 K for 4.5 ps, cooled it to 1400 K in 9 ps and then to 100 K, and relaxed it. r²SCAN at 500 eV (PAW, Γ point, dipole correction) then relaxed it for up to 12 steps, towards 0.12 eV/Å. Atoms tagged 0 stayed where the potentials put them, and those tagged 2 moved as one body. The undoped stacks' and crystalline oxides' values were calculated beforehand in the DFT code, with the same PAW files. A threshold shift is the vacuum step of a blank, which is the same stack with a layer of HfO₂, less this stack's.", "check_against_measurements": "This method missed its check: for six elements, differences between mean shifts were 0.32 V off, where 0.25 was allowed and predicting no change gives 0.44. That supports a large change's direction, and not its size. The other quantities are unchecked. No measured shift was compared for Ca. No measured shift was compared for U.", "limits": "There is no silicon channel, gate metal or fixed charge, and the layer was put at the interface by hand. The potentials have no explicit long-range electrostatics. PET-MAD's energies favour large dipoles more than r²SCAN's do, so it probably exaggerates differences between layers. The slab's free faces can set its gap. The melt's height is fixed by an assumed volume for each oxide, which the added thickness mostly repeats.", "note": "This is one small glass. Its step scatters from glass to glass by 0.6 to 1.2 V, depending on the layer, so only the mean of many is a prediction. A state's shares are as the DFT code divides it among the atoms, and another division would give other shares.", "zero_of_the_shifts": "The blank only adds HfO₂ to HfO₂, which should shift nothing, yet its vacuum step lies 0.26 ± 0.05 V from that of the stack with no layer, for an unknown cause. So the zero of these shifts is unsure by about that much, and those from the blank were mostly more negative than the measured ones.", "threshold_shift_of_all_cells_V": {"mean": -0.321, "standard_error": 0.074, "cells": 124, "mean_from_the_stack_with_no_layer": -0.041}, "r2SCAN": {"vacuum_step_hafnia_less_silica_eV": -0.895, "slab_gap_eV": 1.11, "highest_filled_state_shares": {"O": 0.94, "Si": 0.05, "Hf": 0.0, "Ca": 0.01, "U": 0.0}, "lowest_empty_state_shares": {"O": 0.11, "Si": 0.0, "Hf": 0.01, "Ca": 0.0, "U": 0.88}, "threshold_shift_V": -0.723, "largest_force_left_eV_per_angstrom": 0.286, "dopants": {"Ca": {"effective_coordination_number": 5.01, "oxygen_bond_angstrom": 2.339, "share_of_its_oxygens_on_Si": 0.4, "share_of_its_oxygens_on_Hf": 0.65}, "U": {"effective_coordination_number": 4.76, "oxygen_bond_angstrom": 2.057, "share_of_its_oxygens_on_Si": 0.15, "share_of_its_oxygens_on_Hf": 0.75}}, "Si_O_Si_bridges": 42, "oxygens_on_one_Si": 11, "O_O_bonds": 0}, "structure_from_the_learned_potentials": {"cell_angstrom": [10.5, 10.5, 29.0], "elements": "O O O O Si O Si O O O O O Si O O Si Si Si O Si Si O O O Si O Si O O Si O O O Si O O O O O Si Si O O Si O O O O O Si Si O O O O O O Si Si O Si O O O Si Si O O Si O O Si O O Hf Hf O O O O O O O O O Hf Hf O Hf O Hf Hf Hf Hf O O Hf O Hf O O O O O O O O Hf Hf O Hf Hf Hf O O O Hf O O O O O O Hf O Hf O O O O O O Hf Hf O O O Hf O O O O Hf Hf Ca O O O O Ca O O O O O O U U Ca O Ca O O O O U U O", "tags": "101100001101111010111001000011101101111100010001011101000000111001010010112112121122211212111222212212111212222211222221211211111212212111122212111111111111111111111111", "positions_angstrom": [[4.169, 8.869, 9.146], [8.443, 6.073, 7.56], [9.671, 1.597, 11.889], [0.188, 0.981, 14.13], [9.724, 2.888, 8.041], [2.887, 0.908, 7.746], [4.263, 3.494, 6.714], [10.034, 6.24, 5.55], [0.696, 9.31, 9.878], [1.314, 2.851, 12.664], [4.219, 4.968, 6.047], [10.088, 6.386, 10.022], [3.437, 1.842, 9.046], [4.641, 6.597, 10.518], [0.108, 8.47, 17.583], [7.697, 0.242, 5.571], [2.337, 3.43, 11.555], [8.454, 5.959, 5.927], [8.63, 3.804, 11.363], [0.653, 6.023, 11.256], [5.102, 4.229, 13.085], [3.634, 6.554, 7.908], [2.22, 6.694, 5.744], [1.771, 0.527, 17.444], [1.938, 1.7, 6.659], [7.77, 4.581, 5.336], [6.352, 8.117, 5.83], [4.83, 7.526, 5.686], [7.628, 5.49, 9.816], [10.39, 2.274, 13.16], [7.137, 1.607, 11.087], [3.028, 2.708, 5.958], [8.903, 8.775, 8.695], [9.046, 5.615, 9.014], [8.655, 2.882, 6.854], [9.157, 2.048, 9.322], [6.063, 4.428, 11.772], [1.686, 4.803, 10.963], [2.526, 2.383, 10.296], [8.559, 2.216, 10.86], [7.491, 9.409, 8.214], [9.236, 10.458, 5.127], [0.541, 7.594, 7.645], [1.135, 10.159, 13.897], [6.641, 9.567, 5.098], [3.904, 3.24, 8.306], [10.012, 4.357, 8.676], [6.621, 9.775, 9.489], [6.643, 8.289, 7.413], [4.148, 7.284, 9.243], [7.524, 4.98, 11.369], [1.47, 9.858, 12.349], [7.672, 0.173, 7.205], [10.361, 5.893, 12.644], [0.144, 10.117, 7.412], [0.609, 8.67, 5.244], [5.844, 3.1, 6.542], [0.024, 8.908, 8.493], [0.727, 7.261, 6.044], [7.322, 1.73, 5.019], [0.695, 8.778, 11.42], [5.001, 5.584, 13.946], [1.561, 7.393, 11.326], [1.306, 0.767, 5.487], [0.179, 10.134, 5.782], [5.119, 9.91, 10.068], [0.671, 2.4, 7.46], [7.71, 6.265, 12.366], [3.73, 6.478, 6.311], [7.495, 7.1, 5.285], [4.55, 0.899, 9.74], [7.357, 3.101, 5.925], [2.124, 8.397, 19.342], [7.281, 8.12, 14.283], [7.405, 7.127, 23.553], [5.418, 3.716, 19.446], [5.887, 7.054, 18.167], [8.552, 1.877, 23.981], [5.004, 0.048, 14.675], [8.879, 3.628, 22.168], [2.706, 4.066, 19.094], [10.222, 3.592, 18.202], [3.302, 5.373, 23.978], [0.905, 3.624, 21.975], [0.866, 8.876, 23.934], [9.1, 7.232, 13.489], [6.763, 9.618, 15.491], [8.554, 8.875, 23.981], [0.883, 3.589, 19.862], [6.153, 3.629, 21.968], [6.696, 7.099, 19.925], [8.737, 2.212, 18.773], [4.112, 8.137, 18.145], [7.405, 3.627, 23.554], [3.308, 8.88, 23.977], [6.112, 8.878, 23.922], [4.744, 8.879, 22.448], [2.46, 0.043, 14.697], [9.996, 8.878, 22.459], [3.307, 1.878, 23.977], [2.085, 6.778, 14.815], [3.624, 3.627, 22.16], [10.224, 8.961, 20.257], [1.115, 4.145, 15.973], [5.815, 1.339, 16.761], [3.628, 7.128, 22.168], [4.998, 1.885, 20.287], [4.744, 1.879, 22.448], [7.408, 0.126, 23.554], [0.863, 1.879, 23.936], [9.996, 1.878, 22.46], [2.158, 3.626, 23.558], [8.713, 9.368, 18.785], [5.764, 3.036, 14.021], [8.877, 7.13, 22.163], [6.108, 5.378, 23.925], [2.158, 7.127, 23.559], [6.154, 7.126, 21.966], [0.907, 7.13, 21.974], [4.887, 8.581, 20.181], [3.628, 0.13, 22.161], [8.75, 2.222, 16.646], [2.739, 8.82, 16.722], [2.162, 0.127, 23.56], [9.783, 6.39, 15.321], [0.212, 7.078, 19.483], [9.577, 3.285, 14.142], [10.417, 5.32, 20.372], [5.268, 5.477, 20.323], [0.86, 5.382, 23.926], [0.286, 9.012, 14.705], [8.55, 5.38, 23.978], [4.741, 5.377, 22.45], [2.963, 4.415, 17.221], [6.112, 1.88, 23.921], [8.674, 7.164, 19.109], [7.303, 3.558, 19.094], [6.944, 2.375, 15.584], [5.247, 9.027, 16.703], [8.88, 0.127, 22.168], [0.906, 0.126, 21.979], [6.155, 0.126, 21.968], [5.729, 0.026, 19.832], [9.992, 5.38, 22.454], [5.553, 7.384, 12.508], [3.733, 3.634, 12.376], [9.92, 2.217, 20.39], [7.521, 0.797, 14.578], [5.136, 9.548, 11.617], [10.069, 0.301, 16.273], [1.921, 1.667, 19.894], [9.982, 0.44, 18.542], [4.959, 4.146, 17.512], [3.494, 6.358, 17.15], [9.759, 8.522, 12.123], [0.913, 6.056, 17.856], [3.78, 0.499, 16.258], [9.728, 4.305, 16.044], [5.82, 1.018, 12.667], [7.257, 9.025, 20.121], [5.75, 5.93, 16.171], [4.02, 10.344, 18.604], [8.208, 9.492, 16.84], [7.413, 0.649, 18.964], [7.765, 4.493, 15.94], [1.627, 10.377, 19.354], [1.201, 7.499, 16.21], [3.292, 2.419, 16.309]]}, "structure_after_r2SCAN": {"cell_angstrom": [10.5, 10.5, 29.0], "elements": "O O O O Si O Si O O O O O Si O O Si Si Si O Si Si O O O Si O Si O O Si O O O Si O O O O O Si Si O O Si O O O O O Si Si O O O O O O Si Si O Si O O O Si Si O O Si O O Si O O Hf Hf O O O O O O O O O Hf Hf O Hf O Hf Hf Hf Hf O O Hf O Hf O O O O O O O O Hf Hf O Hf Hf Hf O O O Hf O O O O O O Hf O Hf O O O O O O Hf Hf O O O Hf O O O O Hf Hf Ca O O O O Ca O O O O O O U U Ca O Ca O O O O U U O", "tags": "101100001101111010111001000011101101111100010001011101000000111001010010112112121122211212111222212212111212222211222221211211111212212111122212111111111111111111111111", "positions_angstrom": [[4.146, 8.87, 9.112], [8.443, 6.073, 7.56], [9.747, 1.469, 11.747], [0.557, 0.968, 13.877], [9.724, 2.888, 8.041], [2.887, 0.908, 7.746], [4.263, 3.494, 6.714], [10.034, 6.24, 5.55], [0.712, 9.312, 9.859], [1.287, 3.007, 12.47], [4.219, 4.968, 6.047], [10.187, 6.44, 9.919], [3.459, 1.822, 9.016], [4.746, 6.604, 10.467], [0.613, 8.325, 17.194], [7.697, 0.242, 5.571], [2.403, 3.454, 11.409], [8.454, 5.959, 5.927], [8.64, 3.689, 11.309], [0.79, 6.016, 11.088], [5.191, 4.128, 12.896], [3.634, 6.554, 7.908], [2.22, 6.694, 5.744], [2.117, 0.298, 16.934], [1.938, 1.7, 6.659], [7.77, 4.581, 5.336], [6.352, 8.117, 5.83], [4.83, 7.526, 5.686], [7.714, 5.514, 9.804], [10.494, 2.201, 12.956], [7.163, 1.476, 11.112], [3.028, 2.708, 5.958], [8.902, 8.781, 8.708], [9.1, 5.647, 8.978], [8.655, 2.882, 6.854], [9.128, 2.004, 9.265], [6.08, 4.355, 11.552], [1.86, 4.844, 10.75], [2.512, 2.332, 10.234], [8.562, 2.103, 10.809], [7.491, 9.409, 8.214], [9.236, 10.458, 5.127], [0.541, 7.594, 7.645], [1.744, 10.367, 13.614], [6.641, 9.567, 5.098], [3.904, 3.24, 8.306], [10.012, 4.357, 8.676], [6.614, 9.751, 9.488], [6.643, 8.289, 7.413], [4.171, 7.285, 9.224], [7.568, 4.889, 11.287], [1.822, 9.895, 12.084], [7.672, 0.173, 7.205], [10.468, 5.783, 12.444], [0.144, 10.117, 7.412], [0.609, 8.67, 5.244], [5.844, 3.1, 6.542], [0.024, 8.908, 8.493], [0.727, 7.261, 6.044], [7.322, 1.73, 5.019], [0.876, 8.784, 11.382], [5.101, 5.478, 13.759], [1.695, 7.38, 11.221], [1.306, 0.767, 5.487], [0.179, 10.134, 5.782], [5.106, 9.89, 10.032], [0.671, 2.4, 7.46], [7.766, 6.116, 12.348], [3.73, 6.478, 6.311], [7.495, 7.1, 5.285], [4.575, 0.894, 9.722], [7.357, 3.101, 5.925], [2.546, 8.094, 18.827], [7.429, 7.871, 14.337], [7.84, 6.945, 23.061], [5.771, 3.564, 18.965], [6.285, 6.939, 17.695], [8.988, 1.696, 23.488], [5.296, -0.427, 14.635], [9.314, 3.447, 21.676], [3.138, 3.966, 18.687], [10.674, 3.426, 17.73], [3.737, 5.192, 23.486], [1.34, 3.443, 21.483], [1.301, 8.695, 23.441], [9.225, 7.07, 13.349], [7.114, 9.531, 15.426], [8.989, 8.694, 23.489], [1.328, 3.405, 19.419], [6.588, 3.448, 21.476], [7.15, 6.893, 19.444], [9.077, 2.121, 18.392], [4.502, 8.006, 17.848], [7.84, 3.446, 23.062], [3.743, 8.699, 23.485], [6.547, 8.697, 23.43], [5.179, 8.698, 21.955], [3.085, 0.547, 14.11], [10.431, 8.696, 21.966], [3.742, 1.696, 23.485], [2.438, 6.687, 14.373], [4.059, 3.446, 21.668], [10.694, 8.759, 19.811], [1.458, 4.023, 15.447], [6.136, 1.427, 16.377], [4.064, 6.946, 21.676], [5.448, 1.696, 19.746], [5.179, 1.698, 21.955], [7.843, -0.056, 23.062], [1.298, 1.697, 23.443], [10.431, 1.697, 21.968], [2.593, 3.444, 23.066], [9.167, 9.2, 18.422], [5.956, 2.971, 13.805], [9.312, 6.949, 21.67], [6.543, 5.196, 23.433], [2.593, 6.946, 23.066], [6.59, 6.944, 21.474], [1.342, 6.948, 21.482], [5.276, 8.432, 19.759], [4.063, -0.052, 21.669], [9.102, 2.078, 16.328], [3.558, 8.815, 16.188], [2.598, -0.055, 23.067], [10.166, 6.376, 15.064], [0.704, 6.891, 19.03], [9.593, 3.109, 13.971], [10.857, 5.134, 19.872], [5.673, 5.326, 19.827], [1.295, 5.2, 23.434], [1.192, 9.178, 14.584], [8.985, 5.198, 23.485], [5.176, 5.195, 21.957], [3.312, 4.376, 16.818], [6.547, 1.698, 23.429], [9.135, 7.004, 18.644], [7.681, 3.48, 18.621], [7.37, 2.322, 15.2], [5.967, 9.423, 17.199], [9.316, -0.054, 21.676], [1.341, -0.055, 21.486], [6.59, -0.055, 21.476], [6.146, -0.176, 19.248], [10.427, 5.199, 21.961], [5.572, 7.359, 12.456], [3.786, 3.555, 12.267], [10.339, 2.08, 19.925], [7.732, 0.611, 14.298], [5.107, 9.478, 11.57], [10.495, 0.222, 15.946], [2.334, 1.523, 19.45], [10.5, 0.274, 18.229], [5.301, 4.132, 17.074], [3.826, 6.343, 16.729], [10.019, 8.518, 12.244], [1.347, 5.834, 17.337], [4.066, 0.444, 16.047], [10.127, 4.264, 15.759], [5.791, 0.849, 12.648], [7.648, 8.819, 19.644], [6.192, 5.813, 15.757], [4.051, 10.244, 18.462], [8.782, 9.372, 16.475], [7.934, 0.502, 18.602], [8.179, 4.46, 15.724], [1.995, 10.215, 18.986], [1.71, 7.436, 15.826], [3.594, 2.35, 16.144]]}, "run_times": ["melt and quench of 2 cells with the learned potential PET-MAD, 64 runs (168 atoms): 3,967 to 7,503 s each on 4 vCPUs (AMD EPYC).", "r²SCAN relaxation, 128 runs (168 atoms): 435 to 2,648 s each on 16 vCPUs (AMD EPYC, Intel Xeon).", "HSE06 single point, 4 runs (168 atoms): 721 to 2,052 s each on 16 vCPUs (AMD EPYC, Intel Xeon)."]}